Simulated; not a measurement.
{"series": "Ions by the loss of Me from InMe₃₋ₙ(NH2)ₙ, in the gas", "what_changes": "the number of Me ligands that NH2 replaces, n", "about": "These values are gathered from the members' own records, and the series may have further members that aren't given here. A pair of members is compared in the methods that have both. The methods disagree on it if two put it in opposite orders, each by more than any stated margin, and it's otherwise too close to tell if one is within that margin. Signs are counted likewise. A percentage is null where the mean size is within the margin. Agreement between methods doesn't show that they're right.", "quantities": [{"quantity": "the threshold at 0 K of dissociative attachment, with the electron on what is lost, in eV", "methods_and_checks": ["A threshold is the least energy that an electron has to bring for the parts at rest, with no barrier or resonance calculated, and a negative one means that the step gives out energy. Single points in PySCF, in a triple-zeta basis with diffuse functions (quadruple zeta for CCSD(T)), on ωB97X-D3(BJ) structures, with a shared spin–orbit shift and, unless the value is vertical, zero-point energy. A member may never have been made. Each ion has the lowest form that any start reached. Other isomers weren't searched for, and may lie lower. Thresholds of attachment aren't checked against measurements."], "members": [{"member": "e⁻ + InMe3 → InMe2 + CH3⁻", "ωB97M-V": 2.68, "PBE0-D3(BJ)": 2.67, "r²SCAN-D4": 2.55, "B2GP-PLYP-D3(BJ)": 2.67, "CCSD(T)": 2.66}, {"member": "e⁻ + InMe2(NH2) → InMe(NH2) + CH3⁻", "ωB97M-V": 2.72, "PBE0-D3(BJ)": 2.71, "r²SCAN-D4": 2.57, "B2GP-PLYP-D3(BJ)": 2.72, "CCSD(T)": 2.69}, {"member": "e⁻ + InMe(NH2)2 → In(NH2)2 + CH3⁻", "ωB97M-V": 2.73, "PBE0-D3(BJ)": 2.69, "r²SCAN-D4": 2.53, "B2GP-PLYP-D3(BJ)": 2.72, "CCSD(T)": 2.7}], "agreement": {"margin": 0.05, "all methods": {"on_each_member's_sign": {"agree": 3, "disagree": 0}, "on_each_pair's_order": {"agree": 0, "disagree": 0, "too_close_to_tell": 3}}, "PBE0-D3(BJ) against ωB97M-V": {"on_each_member's_sign": {"agree": 3, "disagree": 0}, "on_each_pair's_order": {"agree": 0, "disagree": 0, "too_close_to_tell": 3}, "mean_difference": -0.02, "mean_absolute_difference_as_percent_of_the_mean_size": 0.7, "mean_absolute_difference_in_changes_between_members_as_percent_of_their_mean_size": null}, "r²SCAN-D4 against ωB97M-V": {"on_each_member's_sign": {"agree": 3, "disagree": 0}, "on_each_pair's_order": {"agree": 0, "disagree": 0, "too_close_to_tell": 3}, "mean_difference": -0.16, "mean_absolute_difference_as_percent_of_the_mean_size": 5.9, "mean_absolute_difference_in_changes_between_members_as_percent_of_their_mean_size": null}, "B2GP-PLYP-D3(BJ) against ωB97M-V": {"on_each_member's_sign": {"agree": 3, "disagree": 0}, "on_each_pair's_order": {"agree": 0, "disagree": 0, "too_close_to_tell": 3}, "mean_difference": -0.00667, "mean_absolute_difference_as_percent_of_the_mean_size": 0.2, "mean_absolute_difference_in_changes_between_members_as_percent_of_their_mean_size": null}, "CCSD(T) against ωB97M-V": {"on_each_member's_sign": {"agree": 3, "disagree": 0}, "on_each_pair's_order": {"agree": 0, "disagree": 0, "too_close_to_tell": 3}, "mean_difference": -0.0267, "mean_absolute_difference_as_percent_of_the_mean_size": 1.0, "mean_absolute_difference_in_changes_between_members_as_percent_of_their_mean_size": null}}}, {"quantity": "the threshold at 0 K of dissociative ionisation, in eV", "methods_and_checks": ["A threshold is the least energy that an electron has to bring for the parts at rest, with no barrier or resonance calculated, and a negative one means that the step gives out energy. Single points in PySCF, in a triple-zeta basis with diffuse functions (quadruple zeta for CCSD(T)), on ωB97X-D3(BJ) structures, with a shared spin–orbit shift and, unless the value is vertical, zero-point energy. A member may never have been made. Each ion has the lowest form that any start reached. Other isomers weren't searched for, and may lie lower. The check that follows covers only the members that are marked as within it. On 16 measured thresholds of dissociative ionisation (of halomethanes, three hydrides and three carbonyls), ωB97M-V is off by a mean of 0.25 eV (2.1%), which passes the limit of 3% that was set beforehand, as do its trends."], "members": [{"member": "e⁻ + InMe3 → InMe2⁺ + CH3 + 2 e⁻", "ωB97M-V": 8.55, "PBE0-D3(BJ)": 8.41, "r²SCAN-D4": 8.31, "B2GP-PLYP-D3(BJ)": 8.41, "CCSD(T)": 8.57}, {"member": "e⁻ + InMe2(NH2) → InMe(NH2)⁺ + CH3 + 2 e⁻", "ωB97M-V": 8.98, "PBE0-D3(BJ)": 8.84, "r²SCAN-D4": 8.75, "B2GP-PLYP-D3(BJ)": 8.87, "CCSD(T)": 9.0}, {"member": "e⁻ + InMe(NH2)2 → In(NH2)2⁺ + CH3 + 2 e⁻", "ωB97M-V": 9.42, "PBE0-D3(BJ)": 9.28, "r²SCAN-D4": 9.18, "B2GP-PLYP-D3(BJ)": 9.33, "CCSD(T)": 9.44}], "agreement": {"margin": 0.05, "all methods": {"on_each_member's_sign": {"agree": 3, "disagree": 0}, "on_each_pair's_order": {"agree": 3, "disagree": 0}}, "PBE0-D3(BJ) against ωB97M-V": {"on_each_member's_sign": {"agree": 3, "disagree": 0}, "on_each_pair's_order": {"agree": 3, "disagree": 0}, "mean_difference": -0.14, "mean_absolute_difference_as_percent_of_the_mean_size": 1.6, "mean_absolute_difference_in_changes_between_members_as_percent_of_their_mean_size": 0.0}, "r²SCAN-D4 against ωB97M-V": {"on_each_member's_sign": {"agree": 3, "disagree": 0}, "on_each_pair's_order": {"agree": 3, "disagree": 0}, "mean_difference": -0.237, "mean_absolute_difference_as_percent_of_the_mean_size": 2.6, "mean_absolute_difference_in_changes_between_members_as_percent_of_their_mean_size": 1.1}, "B2GP-PLYP-D3(BJ) against ωB97M-V": {"on_each_member's_sign": {"agree": 3, "disagree": 0}, "on_each_pair's_order": {"agree": 3, "disagree": 0}, "mean_difference": -0.113, "mean_absolute_difference_as_percent_of_the_mean_size": 1.3, "mean_absolute_difference_in_changes_between_members_as_percent_of_their_mean_size": 5.7}, "CCSD(T) against ωB97M-V": {"on_each_member's_sign": {"agree": 3, "disagree": 0}, "on_each_pair's_order": {"agree": 3, "disagree": 0}, "mean_difference": 0.02, "mean_absolute_difference_as_percent_of_the_mean_size": 0.2, "mean_absolute_difference_in_changes_between_members_as_percent_of_their_mean_size": 0.0}}}, {"quantity": "the threshold at 0 K of dissociative attachment, with the electron on what remains, in eV", "methods_and_checks": ["A threshold is the least energy that an electron has to bring for the parts at rest, with no barrier or resonance calculated, and a negative one means that the step gives out energy. Single points in PySCF, in a triple-zeta basis with diffuse functions (quadruple zeta for CCSD(T)), on ωB97X-D3(BJ) structures, with a shared spin–orbit shift and, unless the value is vertical, zero-point energy. A member may never have been made. Each ion has the lowest form that any start reached. Other isomers weren't searched for, and may lie lower. Thresholds of attachment aren't checked against measurements."], "members": [{"member": "e⁻ + InMe3 → InMe2⁻ + CH3", "ωB97M-V": 1.5, "PBE0-D3(BJ)": 1.44, "r²SCAN-D4": 1.25, "B2GP-PLYP-D3(BJ)": 1.39, "CCSD(T)": 1.39}, {"member": "e⁻ + InMe2(NH2) → InMe(NH2)⁻ + CH3", "note": "InMe(NH2)⁻ keeps 1 imaginary mode, of up to 123i cm⁻¹, which pushing the atoms that way didn't remove.", "ωB97M-V": 1.29, "PBE0-D3(BJ)": 1.24, "r²SCAN-D4": 1.03, "B2GP-PLYP-D3(BJ)": 1.18, "CCSD(T)": 1.19}, {"member": "e⁻ + InMe(NH2)2 → In(NH2)2⁻ + CH3", "ωB97M-V": 0.98, "PBE0-D3(BJ)": 0.92, "r²SCAN-D4": 0.7, "B2GP-PLYP-D3(BJ)": 0.85, "CCSD(T)": 0.88}], "agreement": {"margin": 0.05, "all methods": {"on_each_member's_sign": {"agree": 3, "disagree": 0}, "on_each_pair's_order": {"agree": 3, "disagree": 0}}, "PBE0-D3(BJ) against ωB97M-V": {"on_each_member's_sign": {"agree": 3, "disagree": 0}, "on_each_pair's_order": {"agree": 3, "disagree": 0}, "mean_difference": -0.0567, "mean_absolute_difference_as_percent_of_the_mean_size": 4.5, "mean_absolute_difference_in_changes_between_members_as_percent_of_their_mean_size": 1.9}, "r²SCAN-D4 against ωB97M-V": {"on_each_member's_sign": {"agree": 3, "disagree": 0}, "on_each_pair's_order": {"agree": 3, "disagree": 0}, "mean_difference": -0.263, "mean_absolute_difference_as_percent_of_the_mean_size": 21.0, "mean_absolute_difference_in_changes_between_members_as_percent_of_their_mean_size": 5.8}, "B2GP-PLYP-D3(BJ) against ωB97M-V": {"on_each_member's_sign": {"agree": 3, "disagree": 0}, "on_each_pair's_order": {"agree": 3, "disagree": 0}, "mean_difference": -0.117, "mean_absolute_difference_as_percent_of_the_mean_size": 9.3, "mean_absolute_difference_in_changes_between_members_as_percent_of_their_mean_size": 3.8}, "CCSD(T) against ωB97M-V": {"on_each_member's_sign": {"agree": 3, "disagree": 0}, "on_each_pair's_order": {"agree": 3, "disagree": 0}, "mean_difference": -0.103, "mean_absolute_difference_as_percent_of_the_mean_size": 8.2, "mean_absolute_difference_in_changes_between_members_as_percent_of_their_mean_size": 1.9}}}]}